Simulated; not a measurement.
{"formula": "C5H10ClNO", "space_group": "P2_12_12_1", "property": "Bader charges", "method": {"name": "r²SCAN+rVV10, with Bader's analysis of the density", "program": "our DFT code", "known_error": "In our tests on over 100 crystals, our DFT code's and VASP's mean charges of an element differed by 0.01 e in the median, and by about 0.3 e at most, in perchlorates, where our DFT code's match a calculation with all the electrons."}, "notes": ["Sites are numbered by element in the order of the structure's list, and are given only where an element's atoms differ by 0.05 e or more.", "A Bader charge is not an oxidation state: in a salt it's usually smaller, and in an alloy it also counts how the atoms share the space.", "Our own script averages the atoms' charges, and gives any maximum of the density on a bond between two like atoms of a non-metal or metalloid to those atoms.", "The remaining notes are on the crystal's structure and ground state.", "In a crystal of molecules, the gap in r²SCAN+rVV10 was typically 35 to 45% narrower than by G₀W₀ in our tests."], "structure": {"cell": {"a": 6.072, "b": 8.881, "c": 12.12}, "sites": [["C", "4a", 0.0186, 0.0773, 0.0262], ["C", "4a", 0.0053, 0.0826, 0.6828], ["C", "4a", 0.1411, 0.9461, 0.6458], ["C", "4a", 0.1513, 0.8423, 0.1088], ["C", "4a", 0.167, 0.2154, 0.6797], ["H", "4a", -0.0008, 0.6523, 0.0957], ["H", "4a", 0.0344, 0.6722, 0.4229], ["H", "4a", 0.0698, 0.5664, 0.7365], ["H", "4a", 0.0537, 0.8735, 0.5879], ["H", "4a", 0.1049, 0.1209, 0.9538], ["H", "4a", 0.1226, 0.5111, 0.4999], ["H", "4a", 0.1275, 0.6028, 0.8759], ["H", "4a", 0.0986, 0.3186, 0.6452], ["H", "4a", 0.2054, 0.8792, 0.7144], ["H", "4a", 0.2378, 0.2424, 0.7603], ["O", "4a", 0.0112, 0.2652, 0.4297], ["N", "4a", 0.1711, 0.9858, 0.0887], ["Cl", "4a", 0.017, 0.461, 0.1386]], "relaxed_in": "r²SCAN+rVV10", "starting_structure": "a measured one from the Crystallography Open Database"}, "values": {"mean_charges_e": {"C": 0.42, "H": 0.12, "O": -1.24, "N": -1.31, "Cl": -0.75}, "charges_of_unlike_sites_e": {"C1": 0.3, "C2": 0.01, "C3": 0.33, "C4": 1.44, "C5": 0.02, "H1": 0.62, "H2": 0.08, "H3": 0.06, "H4": 0.06, "H5": 0.07, "H6": 0.09, "H7": 0.04, "H8": 0.06, "H9": 0.05, "H10": 0.07}, "mean_basin_volumes_Å3": {"C": 8.2, "H": 6.0, "O": 16.4, "N": 10.9, "Cl": 34.5}}, "ground_state": {"method": "r²SCAN+rVV10", "program": "our DFT code", "energy_above_hull_meV_per_atom": 140, "magnetic_order": "none"}, "notes_on_the_results": {"notes": ["The remaining notes are on the crystal's structure and ground state.", "Its volume ends 6% smaller than in the measured structure from which it began. The calculation leaves out thermal and zero-point expansion."]}, "run_times": {"this_property": ["Our DFT code, r²SCAN+rVV10 single point with Bader charges (72 atoms, 60 k-points): 33 s on 16 vCPUs (Intel Xeon)."]}}